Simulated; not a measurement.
{"formula": "Ba2AgWO6", "space_group": "C2/m", "property": "dielectric response", "method": {"name": "r²SCAN finite displacements for the vibrations and the Born charges, by forces and Berry phases, and HSE06 perturbation theory for the electronic permittivity, at 0 K, in its magnetic order", "program": "dft", "known_error": "In our tests of this method on magnetic insulators in which HSE06 gave a value, most of them with a U, the electronic permittivity was typically 5% from the measured one (12 crystals, whose mean errors reached 10%), and the static one typically 7% (15, many measured at room temperature, whose mean errors reached 21%), but no tested crystal had a moment on a 4d or 5d metal."}, "notes": ["Perturbation theory here doesn't take r²SCAN with spin, so the electronic permittivity is HSE06's, on the same structure.", "The indices and the reflectance, at normal incidence, hold well below the gap and above the vibrations, and the polarisability is by Clausius and Mossotti's relation. A single permittivity is a mean over directions, and the single index and the reflectance follow from the mean electronic permittivity. The principal indices are listed lowest first, and the birefringence is their spread.", "Tensors have x along a and y in the plane of a and b, and a Born tensor is that of the atom at its site's listed position, with a row for each direction of the field. An element's sites are numbered in the structure's order.", "The listed frequencies are harmonic, at Γ and transverse, with each degenerate set given once. Stability away from Γ wasn't calculated.", "The values leave out spin–orbit coupling.", "The remaining notes are on the crystal's structure and ground state.", "r²SCAN can choose the wrong magnetic order, or give one to a crystal that really has none."], "caution": "Some of these results are doubtful; see the notes after them.", "values": {"static_permittivity": 30.6, "electronic_permittivity": 5.95, "ionic_permittivity": 24.6, "refractive_index": 2.44, "principal_refractive_indices": [2.048, 2.6, 2.627], "birefringence": 0.579, "reflectance_below_the_gap": 0.175, "electronic_polarisability_Å3_per_formula_unit": 21.7, "static_permittivity_tensor": [[31.5, 0, -4.5], [0, 36.8, 0], [-4.5, 0, 23.5]], "electronic_permittivity_tensor": [[4.91, 0, -1.19], [0, 6.76, 0], [-1.19, 0, 6.19]], "born_charges_e": [{"site": "Ag", "mean": 2.8, "tensor": [[2.19, 0, -0.77], [0, 3.16, 0], [-0.53, 0, 3.06]]}, {"site": "Ba", "mean": 2.79, "tensor": [[2.79, 0, 0.07], [0, 2.73, 0], [0, 0, 2.86]]}, {"site": "W", "mean": 8.87, "tensor": [[8.48, 0, -1.07], [0, 9.82, 0], [-2.25, 0, 8.31]]}, {"site": "O1", "mean": -2.79, "tensor": [[-3.24, 0, -0.99], [0, -2.1, 0], [-0.94, 0, -3.05]]}, {"site": "O2", "mean": -2.92, "tensor": [[-2.44, 1.22, 0.92], [1.41, -3.56, -1.53], [1.17, -1.64, -2.75]]}], "infrared_active_frequencies_cm-1": [104, 104, 110, 126, 155, 201, 220, 235, 241, 261, 275, 310, 565, 566, 576], "permittivity_that_each_adds": [2.25, 3.73, 0.76, 1.95, 4.43, 1.95, 0.1, 0.11, 1.17, 2.34, 2.12, 1.24, 0.65, 0.99, 0.85], "other_optical_frequencies_cm-1": [16, 55, 93, 103, 108, 135, 390, 397, 404, 553, 589, 812], "highest_polar_longitudinal_frequency_cm-1": 726}, "structure": {"cell": {"a": 10.542, "b": 5.727, "c": 5.769, "beta": 122.89}, "sites": [["Ag", "2a", 0, 0, 0], ["Ba", "4i", 0.2498, 0, 0.7443], ["W", "2d", 0, 0.5, 0.5], ["O", "4i", 0.2865, 0, 0.2437], ["O", "8j", 0.0236, 0.263, 0.2894]], "relaxed_in": "r²SCAN", "starting_structure": "a calculated one from the Alexandria database"}, "ground_state": {"method": "r²SCAN", "program": "dft", "energy_above_hull_meV_per_atom": 42, "magnetic_order": "antiferromagnetic"}, "notes_on_the_results": {"notes": ["Of the 24.6 that the ions add to the mean permittivity, 4.43 comes from the vibration at 155 cm⁻¹ (kinetic energy 78% O and 22% Ag), 3.73 from that at 104 cm⁻¹ (55% Ba, 19% W and 19% O) and 2.34 from that at 261 cm⁻¹ (69% O and 30% W). The lowest vibration that adds 0.1 or more is at 104 cm⁻¹ (58% Ba, 17% W, 13% Ag and 12% O), and adds 2.25. The polar vibrations' mean frequency, weighted by what each adds and taken over inverse squares, is 151 cm⁻¹.", "The lowest optical vibration's kinetic energy is 100% O, and the highest one's 100% O.", "The lowest frequency is too near zero to tell whether the crystal would distort, since for such a vibration a real one under 20 cm⁻¹ can't be told from an imaginary one.", "Where the gap without exact exchange is narrow or closed, as it is here, HSE06's electronic permittivity can be far off.", "Whether it has a gap depends on its magnetic state, since it is a metal in at least one other that was tried.", "The structure's symmetry forbids piezoelectricity.", "For comparison, the crystal was relaxed again and calculated wholly in PBEsol, with a U of 5 eV on Ag and 6.2 eV on W. Its volume there is 0.7% smaller. Its gap on the k-mesh is then 0.61 eV. That gives a mean electronic permittivity of 13.09 and a static one of 44.1, with the lowest vibration at 67 cm⁻¹. That relaxation, and any run in PBEsol with phonons or Berry phases, count in this record's times, but not in its values.", "The remaining notes are on the crystal's structure and ground state.", "Without a U, the gap in r²SCAN of a compound with moments on an open d shell can be several times too narrow."]}, "run_times": {"this_property": ["r²SCAN finite-difference Γ-point phonons with their ground state (20 atoms, 147 k-points, spin-polarised): 35 min on 16 vCPUs (Intel Xeon).", "r²SCAN single point with Berry-phase polarisation, 19 runs (20 atoms, 7×7×7 k-mesh, spin-polarised): 25 s to 3.8 min each on 16 vCPUs, summing to 27 min.", "HSE06 single point (20 atoms, 30 k-points, spin-polarised): 29 s on 16 vCPUs (AMD EPYC).", "HSE06 DFPT permittivity and Born charges with their ground state (20 atoms, 30 k-points, further k-points of its own for the field's response, spin-polarised): 44 min on 32 vCPUs (Intel Xeon).", "PBEsol+U single point, 4 runs (20 atoms, spin-polarised): from 10 s (24 k-points, light settings) to 20 s (32 k-points) on 4 vCPUs (AMD EPYC), summing to 57 s.", "PBEsol+U single point, 2 runs (20 atoms, spin-polarised): 18 s (147 k-points) and 20 s (192 k-points) on 16 vCPUs (AMD EPYC).", "PBEsol+U search for the lowest filling of the orbitals, 2 runs (20 atoms, 15 k-points, spin-polarised, light settings): 8 to 19 s each on 4 vCPUs (AMD EPYC).", "PBEsol+U relaxation (20 atoms, 64 k-points, spin-polarised, 6 steps): 21 s on 16 vCPUs (AMD EPYC).", "PBEsol+U single point with band energies, 3 runs (20 atoms, 147 k-points, spin-polarised): from 17 s (bands at 15 k-points) to 34 s (bands at 133 k-points) on 16 vCPUs (AMD EPYC), summing to 74 s.", "PBEsol+U DFPT Γ-point phonons, permittivity and Born charges with their ground state (20 atoms, 147 k-points, further k-points of its own for the field's response, spin-polarised): 24 min on 16 vCPUs (Intel Xeon).", "Together these used 48 vCPU-hours."]}}